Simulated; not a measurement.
{"formula": "KAl3(SO4)2(OH)6", "space_group": "R-3m", "property": "effective masses", "method": {"name": "r²SCAN without spin–orbit coupling or phonons, as the bare bands' conductivity masses, averaged over each edge's carriers at 300 K", "program": "The DFT code and BoltzTraP2 26.3.1", "known_error": "In our tests against HSE06 with spin–orbit coupling, r²SCAN's mean masses were 8% off for the electrons of 12 semiconductors and 13% off for the holes of nine, which were mostly too light."}, "notes": ["A carrier's mass is the harmonic mean over directions.", "The distance to the next band is the least at one k-point, among the states within 0.1 eV of the edge.", "Coordinates of k are in the reciprocal axes of the conventional cell.", "The remaining notes are on the crystal's structure and ground state.", "The gap in r²SCAN is typically 20 to 30% too narrow, by our tests."], "values": {"electron_mass_mₑ": 0.51, "electron_masses_by_direction_mₑ": {"in the ab plane": 0.53, "along c": 0.47}, "electron_density_of_states_mass_mₑ": 0.5, "effective_density_of_conduction_states_at_300_K_per_cm3": 9e+18, "conduction_bottom_at": "Γ", "distance_to_the_next_conduction_band_eV": 2.12, "hole_mass_mₑ": 2.6, "hole_masses_by_direction_mₑ": {"in the ab plane": 1.9, "along c": 9.7}, "hole_density_of_states_mass_mₑ": 6.1, "effective_density_of_valence_states_at_300_K_per_cm3": 3.8e+20, "valence_top_at": "zone-boundary point k = (0.5, 0, 0.5)", "distance_to_the_next_valence_band_eV": 0.1}, "structure": {"cell": {"a": 6.993, "c": 17.244}, "sites": [["K", "3a", 0, 0, 0], ["Al", "9d", 0.5, 0, 0.5], ["H", "18h", 0.1372, 0.8628, 0.5537], ["S", "6c", 0, 0, 0.3035], ["O", "6c", 0, 0, 0.388], ["O", "18h", 0.1153, 0.8847, 0.726], ["O", "18h", 0.1261, 0.8739, 0.1403]], "relaxed_in": "r²SCAN", "starting_structure": "a measured one from the Crystallography Open Database"}, "ground_state": {"method": "r²SCAN", "program": "dft", "energy_above_hull_meV_per_atom": 0, "magnetic_order": "none"}, "run_times": {"this_property": ["r²SCAN single point with band energies, 5 runs (26 atoms, 50 k-points): from 7 s (bands at 32 k-points) to 21 s (bands at 320 k-points) on 16 vCPUs (AMD EPYC), summing to 78 s.", "r²SCAN single point with band energies (26 atoms, 50 k-points, bands at 3 k-points): 9 s on 4 vCPUs (AMD EPYC).", "BoltzTraP2, band interpolation and Boltzmann transport (26 atoms, 4 bands, 455 irreducible k-points): 11 s on 4 vCPUs (Intel Xeon).", "Together these used 22 vCPU-minutes."]}}